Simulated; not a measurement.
{"formula": "BaSrCuS3", "space_group": "Cmcm", "property": "Bader charges", "method": {"name": "r²SCAN+rVV10, with Bader's analysis of the density", "program": "our DFT code", "known_error": "In our tests on over 100 crystals, our DFT code's and VASP's mean charges of an element differed by 0.01 e in the median, and by about 0.3 e at most, in perchlorates, where our DFT code's match a calculation with all the electrons."}, "notes": ["A Bader charge is not an oxidation state: in a salt it's usually smaller, and in an alloy it also counts how the atoms share the space.", "Our own script averages the atoms' charges, and gives any maximum of the density on a bond between two like atoms of a non-metal or metalloid to those atoms.", "Electrons between the atoms, as in an electride, count as an atom's unless the density has a maximum there."], "caution": "The crystal's structure or ground state is in some doubt; see the notes after the results.", "structure": {"cell": {"a": 4.152, "b": 12.881, "c": 11.277}, "sites": [["Ba", "4c", 0, 0.2571, 0.25], ["Sr", "4a", 0, 0, 0], ["Cu", "4c", 0, 0.5376, 0.25], ["S", "4c", 0, 0.9495, 0.25], ["S", "8f", 0, 0.3551, 0.5846]], "relaxed_in": "r²SCAN+rVV10", "starting_structure": "a calculated one from the Alexandria database"}, "values": {"mean_charges_e": {"Ba": 1.48, "Sr": 1.51, "Cu": 0.53, "S": -1.17}, "mean_basin_volumes_Å3": {"Ba": 26.6, "Sr": 18.1, "Cu": 13.6, "S": 30.8}}, "ground_state": {"method": "r²SCAN+rVV10", "program": "our DFT code", "energy_above_hull_meV_per_atom": 108, "magnetic_order": "antiferromagnetic"}, "notes_on_the_results": {"notes": ["The remaining notes are on the crystal's structure and ground state.", "DFT often gives a metal weak moments that the real one lacks, so this one's may not be real."]}, "run_times": {"this_property": ["Our DFT code, r²SCAN+rVV10 single point with Bader charges (12 atoms, 288 k-points, spin-polarised): 77 s on 16 vCPUs (AMD EPYC)."]}}